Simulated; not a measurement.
{"formula": "CsPb2BiBr8", "space_group": "P2/m", "property": "effective masses", "method": {"name": "r²SCAN+rVV10 without spin–orbit coupling or phonons, as the bare bands' conductivity masses, averaged over each edge's carriers at 300 K", "program": "The DFT code and BoltzTraP2 26.3.1", "known_error": "Without spin–orbit coupling, masses in compounds of Tl, Pb, Bi, Po or At can be far off, and in our tests on two lead chalcogenides were about four times the measured ones or more."}, "notes": ["A carrier's mass is the harmonic mean over directions.", "The distance to the next band is the least at one k-point, among the states within 0.1 eV of the edge.", "Spin–orbit coupling on its heavy atoms can change the masses markedly.", "Coordinates of k are in the reciprocal axes of the conventional cell.", "The remaining notes are on the crystal's structure and ground state.", "Without spin–orbit coupling, the gap in r²SCAN+rVV10 of a compound of Pb, Bi or Po can be far wider than the real one, as it is in PbTe and Bi₂Te₃.", "With spin–orbit coupling a gap in r²SCAN+rVV10 is usually too narrow, so it needn't be nearer the real one than the gap without."], "caution": "Some of these results are doubtful; see the notes after them.", "values": {"electron_mass_mₑ": 0.53, "electron_masses_by_direction_mₑ": {"along [101]": 0.19, "along b": 4.7, "along [10−1]": 6.4}, "electron_density_of_states_mass_mₑ": 2.5, "effective_density_of_conduction_states_at_300_K_per_cm3": 1e+20, "conduction_bottom_at": "zone-boundary point k = (0.5, 0, 0)", "distance_to_the_next_conduction_band_eV": 0.14, "hole_mass_mₑ": 0.98, "hole_masses_by_direction_mₑ": {"at 16° from the normal to the ab plane": 0.71, "along b": 1.0, "at 16° from a": 1.5}, "hole_density_of_states_mass_mₑ": 0.96, "effective_density_of_valence_states_at_300_K_per_cm3": 2.4e+19, "valence_top_at": "zone-boundary point k = (0, 0.5, 0)", "distance_to_the_next_valence_band_eV": 0.33}, "structure": {"cell": {"a": 6.974, "b": 9.379, "c": 7.022, "beta": 90.56}, "sites": [["Cs", "1a", 0, 0, 0], ["Pb", "2l", 0.5, 0.2502, 0.5], ["Bi", "1b", 0, 0.5, 0], ["Br", "2m", 0.2555, 0, 0.584], ["Br", "2n", 0.2306, 0.5, 0.6568], ["Br", "4o", 0.2635, 0.2917, 0.1427]], "relaxed_in": "r²SCAN+rVV10", "starting_structure": "a calculated one from the Alexandria database"}, "ground_state": {"method": "r²SCAN+rVV10", "program": "dft", "energy_above_hull_meV_per_atom": 91, "magnetic_order": "none"}, "notes_on_the_results": {"notes": ["HSE06 puts the conduction bottom at zone-boundary point k = (0, 0, 0.5), so the electrons' masses may differ from these."]}, "run_times": {"this_property": ["r²SCAN+rVV10 single point with band energies, 6 runs (12 atoms, 24 k-points): from 8 s (bands at 40 k-points) to 52 s (bands at 265 k-points) on 16 vCPUs (Intel Xeon), summing to 2.1 min.", "r²SCAN+rVV10 single point with band energies (12 atoms, 24 k-points, bands at 1 k-point): 5 s on 4 vCPUs (AMD EPYC).", "BoltzTraP2, band interpolation and Boltzmann transport (12 atoms, 5 bands, 781 irreducible k-points): 17 s on 4 vCPUs (AMD EPYC).", "Together these used 35 vCPU-minutes."]}}